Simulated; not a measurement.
{"series": "The residual resistivity of amorphous Ru–Al–N with Ru:Al about 4:1", "what_changes": "the share of N", "about": "These values are gathered from the members' own records, and the series may have further members that aren't given here. A pair of members is compared in the methods that have both. The methods disagree on it if two put it in opposite orders, each by more than any stated margin, and it's otherwise too close to tell if one is within that margin. Signs are counted likewise. A percentage is null where the mean size is within the margin. Agreement between methods doesn't show that they're right.", "quantities": [{"quantity": "the residual resistivity, in µΩ·cm", "methods_and_checks": ["The Kubo–Greenwood formula on plane-wave DFT in VASP, with our own extrapolation from an added scattering rate η to none, in three glasses of about 140 atoms that a learned potential quenched, with their atoms at rest after relaxations by a learned potential and then PBEsol. The cells' scatter leaves a value unsure by several per cent or more, in all the methods alike, so close members' order is unsure. We haven't tested the size of the glass's cell, or the speed of its quench. This method missed its lab check on glasses. r²SCAN (or PBEsol, for one with moments) was off by a factor of 1.5 on average, where our limit for passing is 1.35, against the measured resistivities of 14 amorphous alloys of transition metals with Si, Al or N. It was too low for 12 of them, and sevenfold too low for the richest in Si. It also put two of Ti with Si in the wrong order, among three pairs that differ only in composition. All were of two elements, only one had N, and none had Cu, Ru, Rh, Ir, B, C, O or two transition metals."], "members": [{"member": "10.0 at.% N", "r²SCAN": 138.0, "PBEsol": 132.0, "LDA": 131.0}, {"member": "25.0 at.% N", "note": "Its elements have begun to part, on the scale of the whole cell, so the value may depend on the cell's size.", "r²SCAN": 170.0, "PBEsol": 163.0, "LDA": 162.0}, {"member": "40.0 at.% N", "note": "Up to 4 of a cell's light atoms ended within 1.6 Å of another, and so are bonded to each other. A relaxation stopped early, with forces of up to 0.66 eV/Å and pressures of up to 0.1 GPa.", "r²SCAN": 235.0, "PBEsol": 222.0, "LDA": 221.0}], "agreement": {"margin": 10.0, "all methods": {"on_each_member's_sign": {"agree": 3, "disagree": 0}, "on_each_pair's_order": {"agree": 3, "disagree": 0}}, "PBEsol against r²SCAN": {"on_each_member's_sign": {"agree": 3, "disagree": 0}, "on_each_pair's_order": {"agree": 3, "disagree": 0}, "mean_difference": -8.67, "mean_absolute_difference_as_percent_of_the_mean_size": 4.8, "mean_absolute_difference_in_changes_between_members_as_percent_of_their_mean_size": 7.2}, "LDA against r²SCAN": {"on_each_member's_sign": {"agree": 3, "disagree": 0}, "on_each_pair's_order": {"agree": 3, "disagree": 0}, "mean_difference": -9.67, "mean_absolute_difference_as_percent_of_the_mean_size": 5.3, "mean_absolute_difference_in_changes_between_members_as_percent_of_their_mean_size": 7.2}}}]}